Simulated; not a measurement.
{"formula": "Gd11Y5O24", "space_group": "C2", "property": "surface energy and band edges", "of": {"face": "(1 1 0)", "terminations": ["GdO2, with O at 0.17 Å, 2 Y at 0.26 Å, O at 0.35 Å, GdO2 at 0.52 Å and GdO3 at 2.00 Å beneath it as cut", "YO3, with 2 Gd at 0.17 Å beneath it as cut"]}, "method": {"name": "r²SCAN on a slab, with HSE06 for the band edges that are marked so", "program": "dft", "known_error": "Magnets with a gap are untested, and on ten faces of other crystals ionisation energies were on average 0.8 eV too low in r²SCAN and 0.4 eV off in HSE06, and up to 1.7 and 1.1 too low."}, "notes": ["The slab was started in the crystal's magnetic order, and no other was tried at the face.", "The band edges are the crystal's own, and leave out the face's states in the gap, which either side may hold.", "The moments are sizes, for each element's outermost atoms, however deep those lie. Each is within a sphere whose radius is about 0.4 of its atom's shortest bond, so a change in that bond at the face changes the value by that alone.", "The cut breaks 8.6 Gd–O (2.29 to 2.37 Å) and 6.1 Y–O (2.28 to 2.34 Å) bonds per nm², for the two new faces together.", "The slab's two sides differ, so its energy and stress are their means, and any pair of numbers is in the order of the terminations.", "The slab's atoms weren't shaken in DFT, so any distortion that orders the orbitals at the face may have been missed. In our tests with a U on six faces whose ions have a choice of orbitals, shaking lowered two surface energies, by 12 and 23%.", "The slab is bare and stoichiometric. A learned potential (PET-OMat, with Tb for Gd) chose its cut and starting positions, from which r²SCAN relaxed it, with its middle held. A reconstruction may have been missed.", "The remaining notes are on the crystal's structure and ground state.", "The gap in r²SCAN is typically 20 to 30% too narrow, by our tests.", "r²SCAN can choose the wrong magnetic order, or give one to a crystal that really has none."], "caution": "Some of these results are doubtful; see the notes after them.", "values": {"mean_surface_energy_J_per_m2": 1.26, "ionisation_energy_eV": [5.08, 4.81], "electron_affinity_eV": [0.97, 0.7], "ionisation_energy_hse06_eV": [5.84, 5.56], "electron_affinity_hse06_eV": [0.55, 0.27], "filled_surface_states_above_valence_top_eV": 0.26, "empty_surface_states_below_conduction_bottom_eV": 0.56, "mean_tensile_surface_stress_averaged_over_directions_N_per_m": 0.2, "outer_atoms_move_out_from_slab_middle_A": [{"O": -0.08, "Gd": -0.17}, {"O": -0.09, "Y": -0.24}], "moment_within_spheres_of_topmost_atoms_μB": [{"Gd": 6.78}, {"Gd": 6.79}], "their_moment_within_spheres_in_the_crystal_μB": [{"Gd": 6.85}, {"Gd": 6.85}]}, "structure": {"cell": {"a": 15.182, "b": 10.738, "c": 10.741, "beta": 134.95}, "sites": [["Gd", "2a", 0, -0.0003, 0], ["Gd", "2a", 0, 0.5, 0], ["Gd", "2b", 0, 0.4355, 0.5], ["Gd", "4c", 0.2173, 0.9673, 0.4679], ["Gd", "4c", 0.2181, 0.4677, 0.9682], ["Gd", "4c", 0.2495, 0.217, 0.7171], ["Gd", "4c", 0.2498, 0.7182, 0.7816], ["Y", "2b", 0, 0.9346, 0.5], ["Y", "4c", 0.0005, 0.217, 0.7499], ["Y", "4c", -0.0002, 0.7181, 0.2502], ["O", "4c", 0.0962, 0.0871, 0.4871], ["O", "4c", 0.0976, 0.3463, 0.9868], ["O", "4c", 0.0978, 0.5892, 0.7084], ["O", "4c", 0.0978, 0.8463, 0.2086], ["O", "4c", 0.1279, 0.8588, 0.7786], ["O", "4c", 0.1288, 0.0783, 0.9769], ["O", "4c", 0.1287, 0.3563, 0.4761], ["O", "4c", 0.1288, 0.5782, 0.2814], ["O", "4c", 0.1375, 0.816, 0.5175], ["O", "4c", 0.1394, 0.6204, 0.0179], ["O", "4c", 0.1396, 0.1202, 0.2616], ["O", "4c", 0.1396, 0.3155, 0.7608]], "relaxed_in": "r²SCAN", "starting_structure": "a guess, made by putting other elements into another crystal's structure, and relaxing or resizing it with learned potentials", "slab": {"atoms": 120, "thickness_A": 22.8, "surface_cell": {"a": 9.3, "b": 9.31, "gamma": 70.5}}}, "ground_state": {"method": "r²SCAN", "program": "dft", "energy_above_hull_meV_per_atom": 0, "magnetic_order": "ferrimagnetic"}, "notes_on_the_results": {"notes": ["The lowest of the face's empty states lies only 1.26 eV under the lower of the two vacuum levels. If it's on that side, it may reach well outside the face.", "Another cut of this face gives 1.26 J/m², as the mean of its two sides."]}, "run_times": {"this_property": ["The learned potential PET-OMat, first guess at the structure, which DFT may not use (40 atoms): 12 s on 4 vCPUs (Intel Xeon).", "The learned potential PET-OMat, screening and relaxations of candidate slabs, 4 runs: from 62 s (at most 96 atoms, 1 face) to 3.0 min (at most 96 atoms, 7 faces) on 16 vCPUs (Intel Xeon), summing to 8.5 min.", "r²SCAN single point, 23 runs (spin-polarised): from 51 s (40 atoms, 36 k-points) to 6.4 min (120 atoms, 9 k-points, cell with vacuum) on 16 vCPUs, summing to 73 min.", "r²SCAN relaxation in a fixed cell, 9 runs (4 k-points, spin-polarised, cell with vacuum): from 59 s (80 atoms, 5 steps) to 9.3 min (160 atoms, 5 steps) on 16 vCPUs, summing to 37 min.", "r²SCAN relaxation in a fixed cell (240 atoms, 4 k-points, spin-polarised, cell with vacuum, 5 steps): 9.0 min on 32 vCPUs (Intel Xeon).", "r²SCAN single point with band energies (240 atoms, 4 k-points, bands at 14 k-points, spin-polarised, cell with vacuum): 19 min on 32 vCPUs (Intel Xeon).", "r²SCAN single point with band energies, 6 runs (spin-polarised): from 13 s (40 atoms, 16 k-points, bands at 1 k-point) to 13 min (120 atoms, 9 k-points, bands at 14 k-points, cell with vacuum) on 16 vCPUs, summing to 33 min.", "HSE06 single point with band energies (40 atoms, 2×2×2 k-mesh, bands at 1 k-point, spin-polarised): 72 s on 32 vCPUs (AMD EPYC).", "HSE06 single point, 5 runs (spin-polarised, cell with vacuum): from 3.1 min (80 atoms, 4 k-points) to 9.9 min (160 atoms, 1 k-point) on 16 vCPUs, summing to 36 min.", "Together these used 66 vCPU-hours.", "These runs were for 5 cuts of its faces together."]}}